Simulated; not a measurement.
{"material": "amorphous Si₆₂Ca₂₃B₁₅ oxide", "nominal_atomic_percent": {"B": 5.57, "Ca": 8.53, "O": 62.89, "Si": 23.01}, "how_its_cells_were_made": "The learned potential PET-MAD-S 1.6 cooled 6 melts of about 100 atoms (starting temperature 4200 to 4500 K) at 110 to 120 K/ps, with its pressure corrected to DFT's, to 45% of their starting temperature, and then to 300 K in a few ps. VASP, in r²SCAN+rVV10 without spin, then relaxed each glass's atoms and volume at 0 K. Springs kept the hot anions from pairing. So fast a quench leaves more disorder than a real glass has, and the composition may really crystallise or unmix.", "cell": "Number 5 of 6. One cell's values scatter about the glass's.", "atoms_in_the_cell": {"B": 6, "Ca": 9, "O": 64, "Si": 23}, "structure": {"method": "A learned potential's quench, last relaxed in r²SCAN+rVV10 by our DFT code.", "cubic_cell_side_angstrom": 11.294, "positions_angstrom": {"B": [[9.76, 3.63, 5.95], [5.51, 7.01, 7.28], [2.2, 10.41, 7.34], [1.32, 6.5, 7.38], [7.52, 7.93, 2.64], [4.22, 4.67, 4.55]], "Ca": [[0.02, 3.9, 9.02], [2.22, 7.26, 4.44], [0.38, 1.57, 6.38], [11.05, 8.06, 2.75], [10.31, 0.54, 9.66], [9.1, 9.02, 0.09], [0.61, 7.71, 10.18], [3.65, 1.48, 5.2], [4.03, 4.94, 10.54]], "O": [[3.39, 1.81, 9.78], [3.66, 3.7, 3.77], [1.47, 0.86, 4.44], [0.87, 10.35, 6.99], [7.8, 4.77, 9.12], [8.56, 2.92, 6.05], [0.43, 5.07, 0.54], [7.3, 0.7, 6.48], [4.43, 8.29, 4.86], [7.27, 7.76, 1.33], [10.01, 9.04, 9.28], [1.38, 0.21, 10.79], [10.04, 4.08, 4.68], [5.98, 6.4, 8.38], [8.66, 8.72, 2.9], [1.97, 10.82, 2.07], [6.76, 7.43, 3.64], [6.68, 10.3, 2.82], [0.67, 6.12, 8.47], [0.29, 9.33, 0.61], [9.11, 0.05, 3.14], [5.73, 10.02, 6.37], [7.42, 2.93, 10.99], [11.24, 1.05, 2.18], [4.48, 0.13, 3.7], [9.03, 2.27, 1.65], [5.68, 5.8, 0.26], [8.62, 7.08, 7.99], [7.68, 2.23, 8.49], [2.31, 2.1, 2.26], [2.85, 9.41, 0.01], [2.21, 5.71, 6.64], [7.51, 7.27, 10.26], [4.49, 7.93, 7.41], [10.63, 3.64, 6.96], [10.02, 2.65, 10.44], [10.15, 8.71, 6.61], [2.43, 6.45, 10.94], [10.23, 5.68, 2.65], [4.43, 9.0, 2.26], [1.65, 6.87, 2.23], [6.11, 6.76, 6.06], [4.92, 10.89, 0.94], [2.11, 3.0, 6.16], [0.92, 1.7, 8.73], [3.12, 10.0, 6.4], [4.28, 4.5, 5.9], [9.72, 0.91, 7.47], [2.61, 10.93, 8.52], [5.29, 8.43, 11.05], [1.06, 4.19, 3.37], [9.09, 4.69, 0.51], [1.34, 7.83, 6.91], [2.82, 4.56, 1.41], [0.69, 9.01, 4.62], [3.3, 3.98, 8.34], [9.43, 11.22, 0.47], [5.47, 3.35, 9.36], [4.49, 1.77, 7.28], [0.25, 6.36, 4.71], [10.19, 7.14, 0.51], [8.03, 9.91, 5.1], [7.94, 9.62, 7.7], [4.62, 5.87, 3.99]], "Si": [[8.1, 10.18, 3.53], [5.53, 7.09, 4.59], [4.23, 2.58, 8.58], [5.07, 10.54, 2.58], [7.53, 6.35, 8.92], [2.09, 0.88, 9.47], [9.7, 0.8, 1.79], [6.31, 7.21, 0.11], [1.41, 0.85, 2.86], [2.88, 4.23, 6.76], [8.39, 1.71, 7.12], [7.29, 10.4, 6.45], [2.41, 3.63, 2.69], [8.95, 3.09, 0.25], [10.26, 5.63, 1.03], [1.84, 5.86, 1.01], [4.44, 9.12, 6.29], [0.38, 8.96, 6.17], [11.08, 5.07, 3.94], [1.57, 10.28, 0.6], [9.22, 8.62, 7.93], [7.1, 3.33, 9.47], [4.33, 9.38, 0.65]]}}, "density": {"method": "The volume that VASP's r²SCAN+rVV10 gave after the learned potential's quench.", "known_error": "It was 4% from the measured density (root mean square) in 45 oxide glasses and dense films.", "g_per_cm3": 2.42}, "thermal_conductivity": {"method": "Calculated by the harmonic theory of Allen and Feldman, in r²SCAN+rVV10 without spin, by our plane-wave PAW DFT code. That relaxed the cell's atoms again at its volume, to 0.003 eV/Å, and found its force constants by perturbation theory, at 500 eV and Γ. They were interpolated to 4×4×4 wavevectors, with the long-ranged forces of the Born charges. A mode's diffusivity sums its couplings to the others by the heat flux, and we gave that sum's delta function a Gaussian's standard deviation of 1.4 meV, which is four spacings of the lower half of the modes. The modes have Bose–Einstein statistics, and the structure is frozen at every temperature. Anharmonicity, the long free paths of sound waves, any electrons' heat and a film's interfaces are left out.", "known_error": "It usually reads low, and it failed its check on films. For about 55 bulk oxide glasses at room temperature, it gave a median 0.8 of the measured value, and 0.65 to 1.1 for eight in ten. About a quarter of those were measured as diffusivities, which we multiplied by our own heat capacities. For 19 oxide and nitride films the median was 0.8 too, but that range was 0.5 to 1.6, and it predicted the changes between one laboratory's films no better than assuming none. In–Zn and In–Ga–Zn oxides read 0.45 to 0.75, and no oxide of Hf or Zr could be checked. Other temperatures are nearly unchecked, and the cold values can be much lower still, as Si₃N₄'s was at 100 K.", "at_300_k_w_per_m_k": 0.777, "along_x_y_and_z_at_300_k_w_per_m_k": [0.752, 0.762, 0.817], "by_temperature_w_per_m_k": {"100 K": 0.413, "150 K": 0.558, "200 K": 0.656, "250 K": 0.726, "300 K": 0.777, "400 K": 0.848, "500 K": 0.892, "600 K": 0.922}}, "dielectric_response": {"method": "Perturbation theory in r²SCAN+rVV10 by our DFT code, on a shifted 2×2×2 mesh, with the ions' part from the harmonic modes at Γ. One soft mode can dominate that part in a cell.", "known_error": "These weren't themselves checked against measurements. In 356 oxide cells both constants were a median 2% above those of a method in VASP, whose static constant erred by about 25% against measured oxides. That one was 1.6 to 1.8 times too high for five of nine films with much La or Zr, and only 0.4 to 0.6 of the four highest measured constants, those of Nb₂O₅, SrTa₂O₆, LaLuO₃ and a bismuth borate.", "electronic_dielectric_constant": 2.36, "static_dielectric_constant": 6.38, "mean_born_charges_e": {"B": 2.18, "Ca": 2.32, "O": -1.66, "Si": 3.13}}, "run_times": ["r²SCAN+rVV10 relaxation, perturbation theory with a field and Allen–Feldman sums in our DFT code (102 atoms): 552 s on 16 vCPUs (AMD EPYC)."]}